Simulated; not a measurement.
{"property": "binding of a point defect to a dislocation", "host": "GaAs", "host_structure": "zinc-blende", "dislocation": "30° Shockley partial", "burgers_vector": "1/6⟨112⟩, 2.31 Å long", "line": "⟨110⟩", "glide_plane": "{111}", "core": "Ga core", "form": "glide set, with its core atoms paired along the line", "defect": "Si in place of Ga", "series": ["Substitutes for Ga, and its vacancy, at the 30° Shockley partial (Ga core) in GaAs, by defect", "Si in place of Ga at the dislocations of GaAs, by dislocation"], "definition": "The defect's energy in the perfect crystal less that at its best place found at the core, each over the same cell without it, so that a positive value means attraction. The defect is defined by the atoms added and removed, and may take any shape. The main value has the Fermi level at the middle of each method's own gap, and on each side the charge that HSE06 makes stable there, among those found. The cores' own bands keep their filling.", "cell": "A periodic cell of 576 atoms, 16.0 Å long along the line, has two straight dislocations of opposite sign, joined by a ribbon of intrinsic stacking fault. Each lies 19 Å from the nearest other, and the cell was strained to cancel its mean stress, except along the line. The two cores are chemically unlike, and can carry opposite charges, which shifts each one's electrostatic potential. One dislocation takes the defect.", "method": "Plane-wave PAW DFT in our DFT code, at 0 K, with no vibrations or spin–orbit coupling. Every run has a cutoff of 330 eV (the middle of its fade, and below the program's default for many elements), with our DFT code's larger frozen core for As, and Gaussian smearing of 0.01 eV. r²SCAN relaxed the structures, at its own lattice. The values in HSE06 and a dielectric-dependent r²SCAN hybrid (8.6% exact exchange, which is 1/ε∞ in r²SCAN) are single points on those. Each supercell's energy follows our DFT code's search for lower electronic states, magnetic ones included. The reference is a perfect supercell of 576 atoms with the same length along the line. Forces are under 0.02 eV/Å, at the k-point (¼, ¼, ¼). Charged cells have Kumagai and Oba's correction, with r²SCAN's static permittivity (a mean of 13.7), and the two cells are aligned by the potential at the atoms farthest from the cores. A charge counts only where our own test finds its carriers bound to the defect, and not spread through the cell or along a core. A carrier that only a hybrid's own relaxation would trap is missed.", "search": "At the core the learned potential PET-MAD made 62 relaxations, from unlike sites and from random leaps. At each charge of the main search another learned potential relaxed 42 starts. DFT relaxed 9 structures: the lowest of those and some sites picked for their strain or bonding, and at other charges its own lowest and some with a bond opened. The perfect crystal was searched likewise, with 6 in DFT.", "known_errors": "This kind of calculation missed its small check against measurements. In Si, r²SCAN binds neutral O 44% and neutral B 90% more strongly than measured, and neutral Au 53% more weakly, though measurements average over sites. A weaker check of sites, mostly against images of nitride alloys, passed with 9 of 10: in eight cases in GaN, AlN and diamond (four from one experiment) r²SCAN puts the solute on the observed side of the core, as its size alone would, and in GaN it picks the dislocation that gathers more Al, but not the one that gathers more Mg. Binding energies in other hosts, and the charge levels, are unchecked. In 15 repeats, a cell with 1.8 times the atoms changed r²SCAN's binding by 0.025 eV (3%) on average, and by up to 0.08 eV (20%) for a charged dopant in GaAs. In 5, a longer line changed it by 0.016 eV (1%) on average. In 29 random cases, two searches from different seeds, one twice as wide and neither with exchanges of atoms, gave main values within 0.05 eV in 25. For a vacancy and an interstitial in SiC they differed by 0.6 and 0.7 eV (19 and 66%). In 6 cases the energy at some charge differed by over 0.1 eV, so the other charges and the levels are less sure. On 67 bindings in 14 semiconductors, r²SCAN in VASP differed by 0.024 eV (2%) on average, and at most by 0.18 eV (43%), for Cu in InP. That leaves out five in which VASP ended in another spin state, and those in which it gave no value. In 58 tests of r²SCAN, PBEsol and RPBE on small cells, these settings gave forces within 0.5% of those at 600 eV with the default cores.", "doubts": ["A charged defect's binding here includes the electrostatic potential of a charged line, which depends on the distance to the other core, and in a real crystal on its screening."], "charge": {"at_the_core": 1, "in_the_perfect_crystal": 1}, "binding_energy_eV": {"r²SCAN": 0.64, "HSE06": 0.67, "dielectric-dependent r²SCAN hybrid": 0.67}, "agreement": "All find attraction. They span 0.03 eV, or 5% of their mean size.", "by_charge": {"+1": {"r²SCAN at the core": "3 As + 1 Ga at 2.36–2.51 Å, 0.0 μB", "r²SCAN in the perfect crystal": "4 As at 2.40 Å, 0.0 μB", "binding_eV": {"r²SCAN": 0.64, "HSE06": 0.67}}, "0": {"r²SCAN at the core": "changes the other dislocation's bonds, probably by passing carriers to it", "r²SCAN in the perfect crystal": "leaves electrons in a band"}, "−1": {"r²SCAN at the core": "changes the other dislocation's bonds, probably by passing carriers to it", "r²SCAN in the perfect crystal": "3 As at 2.40 Å, 0.0 μB, and metastable, as freeing carriers to a band gains 1.30 eV"}}, "charge_levels": {"about": "Transitions between the charges that count, in eV above the perfect crystal's valence edge, so with no shallow, hydrogen-like ones. HSE06 has only the charges that r²SCAN makes stable in or near its gap, at the core or in the crystal. The core's are given only within the window in which the clean core stays neutral, as judged by the clean array's bands and by opening a bond to trap two carriers.", "r²SCAN": {"crystal's_gap": 0.96, "in_the_perfect_crystal": "none found", "window": [0.18, 0.88], "at_the_core": "none found", "binding_eV_with_the_Fermi_level_at_the_window's_ends": [0.64, 0.64]}, "HSE06": {"crystal's_gap": 1.36, "in_the_perfect_crystal": "none found", "window": [0.42, 1.27], "at_the_core": "none found", "binding_eV_with_the_Fermi_level_at_the_window's_ends": [0.67, 0.67]}}, "by_place": {"about": "r²SCAN's binding at each unlike place that it relaxed, with the charge +1 there and in the perfect crystal.", "columns": ["x from the core's middle (Å)", "y", "the clean site's volume (% over the crystal's)", "nearest atoms", "binding (eV)"], "rows": [[0.0, 0.8, -0.4, "3 As + 1 Ga at 2.36–2.51 Å", 0.64], [0.1, 0.8, -1.0, "3 As + 1 Ga at 2.36–2.51 Å", 0.63], [-1.0, 3.9, -4.7, "4 As at 2.36–2.39 Å", 0.41], [11.1, -9.4, 0.0, "4 As at 2.39–2.40 Å", -0.02, "between the dislocations"], [1.9, -2.7, 5.0, "4 As at 2.41–2.46 Å", -0.03]]}, "structures_in_r²SCAN": {"about": "Of the main states. Atoms are given in Å from the guest, with z along the line, and at the core y normal to {111}. The crystal's nearest neighbours are 2.45 Å apart. A Löwdin charge depends on its basis, and suits only a comparison of the two places.", "clean_core": {"period_ang": 8.02, "in_8.02_ang_of_line": {"rings_of_3_4_5_or_7_atoms": {"5": 3}, "atoms_without_their_four_usual_neighbours": {"Ga bonded to 3 As and 1 Ga": 2}}, "shortest_and_longest_bonds_ang": {"Ga–As": [2.41, 2.56], "Ga–Ga": [2.48, 2.48]}, "least_and_greatest_bond_angle_deg": [88, 129]}, "at_the_core": {"ang_from_the_core's_middle": 0.8, "side": "the extra half-plane's (compressed)", "clean_site's_Voronoi_volume_percent_over_the_crystal's": -0.4, "clean_site's_neighbours": {"As": 3, "Ga": 1}, "electron's_potential_energy_at_the_clean_site_over_the_far_atoms'_eV": 0.65, "nearest_atoms": "3 As + 1 Ga at 2.36–2.51 Å", "ang_off_its_site": 0.03, "host_atoms_that_moved_over_0.3_bonds": 0, "Lowdin_charge_e": 0.26, "moment_added_to_the_cell_muB": 0.0, "charge_correction_eV": 0.06, "atoms": ["Si 0.00 0.00 0.00", "As -2.08 -1.04 -0.40", "As 0.00 2.28 -0.66", "As 1.94 -1.02 -1.03", "Ga 0.08 -0.02 2.51", "Ga 3.34 -0.28 0.92", "Ga -1.13 3.17 1.35", "Ga -3.27 -0.27 1.63", "As 2.19 -1.11 2.91", "Ga -1.78 -3.50 -0.02", "Ga 2.33 3.06 -0.84", "As 0.05 2.30 3.27", "Ga -3.16 -0.21 -2.49", "As -1.93 -1.03 3.57", "Ga 1.78 -3.51 -1.49", "Ga -1.10 3.03 -2.72", "As 3.45 2.19 1.12", "As -3.36 2.20 1.49"]}, "in_the_perfect_crystal": {"nearest_atoms": "4 As at 2.40 Å", "ang_off_its_site": 0.0, "host_atoms_that_moved_over_0.3_bonds": 0, "Lowdin_charge_e": 0.38, "moment_added_to_the_cell_muB": 0.0, "charge_correction_eV": 0.06, "atoms": ["Si 0.00 0.00 0.00", "As 0.00 2.40 0.00", "As -2.26 -0.80 0.00", "As 1.13 -0.80 -1.96", "As 1.13 -0.80 1.96", "Ga 3.49 0.02 -1.98", "Ga -1.17 3.26 -2.03", "Ga 3.49 0.02 1.98", "Ga -3.46 0.02 -2.03", "Ga 1.14 -3.29 -1.98", "Ga -1.17 3.26 2.03", "Ga 1.14 -3.29 1.98", "Ga 2.34 3.26 0.00", "Ga -3.46 0.02 2.03", "Ga -2.29 -3.29 0.00", "Ga -0.03 0.02 -4.01", "Ga -0.03 0.02 4.01"]}}, "run_times": ["r²SCAN relaxation of the host alone in the dipole's cell, with a search for lower electronic states, in our DFT code (576 atoms): 48 s on one H200.", "a search of a defect's sites and shapes, with the learned potential PET-MAD, 2 runs (576 atoms): 128 to 178 s each on 16 vCPUs (AMD EPYC, Intel Xeon).", "r²SCAN relaxation of the defect in the dipole's cell, with a search for lower electronic states, in our DFT code, 5 runs (576 atoms): 45 to 255 s each on one H200.", "r²SCAN relaxation of the defect in the dipole's cell, with a search for lower electronic states, in our DFT code, 4 runs (576 atoms): 47 to 289 s each on one H100.", "relaxations with a learned potential, and not DFT, 6 runs (576 atoms): 4 to 8 s each on one shared H100.", "HSE06 single point of the defect in the dipole's cell, with a search for lower electronic states, in our DFT code, 2 runs (576 atoms): 87 to 92 s each on one H200.", "HSE06 single point of the host alone in the dipole's cell, with a search for lower electronic states, in our DFT code (576 atoms): 93 s on one H100.", "r²SCAN relaxation of carriers that the clean core traps, in the dipole's cell, with a search for lower electronic states, in our DFT code, 2 runs (576 atoms): 45 to 261 s each on one H200.", "HSE06 single point of carriers that the clean core traps, in the dipole's cell, with a search for lower electronic states, in our DFT code (576 atoms): 93 s on one H200.", "dielectric-dependent r²SCAN hybrid single point of the defect in the dipole's cell, with a search for lower electronic states, in our DFT code (576 atoms): 124 s on one H100.", "dielectric-dependent r²SCAN hybrid single point of the host alone in the dipole's cell, with a search for lower electronic states, in our DFT code (576 atoms): 113 s on one H200.", "r²SCAN relaxation of the host alone in the perfect supercell, with a search for lower electronic states, in our DFT code (576 atoms): 41 s on one H100.", "r²SCAN relaxation of the defect in the perfect supercell, with a search for lower electronic states, in our DFT code, 6 runs (576 atoms): 44 to 122 s each on one H200.", "HSE06 single point of the defect in the perfect supercell, with a search for lower electronic states, in our DFT code (576 atoms): 89 s on one H200.", "HSE06 single point of the host alone in the perfect supercell, with a search for lower electronic states, in our DFT code (576 atoms): 87 s on one H200.", "dielectric-dependent r²SCAN hybrid single point of the defect in the perfect supercell, with a search for lower electronic states, in our DFT code (576 atoms): 124 s on one H200.", "dielectric-dependent r²SCAN hybrid single point of the host alone in the perfect supercell, with a search for lower electronic states, in our DFT code (576 atoms): 114 s on one H200."]}